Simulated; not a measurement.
{"formula": "MgFe4Sn6", "space_group": "I-42m", "property": "altermagnetism and spin splitting", "method": {"name": "r²SCAN", "program": "dft", "known_error": "Its classing of a given order agreed with a second analysis for all 137 antiferromagnets in our tests, so it is as sure as the calculated order and structure."}, "notes": ["In the calculated order, spins are parallel out to 3.04 Å, and opposed in all of the Fe–Fe pairs at 4.74 Å and in 2/3 at 5.04 Å. The real crystal's pattern can be another.", "The values leave out spin–orbit coupling.", "The remaining notes are on the crystal's structure and ground state.", "r²SCAN puts the magnetic metals Cr, Fe and Co too low in energy beside many of their compounds, so one that has been made can seem unstable, most of all where that element is among its competing phases. r²SCAN puts grey tin, the reference for Sn, about 0.1 eV per atom too far below white tin, the metal (against the real difference in Mehl et al., arXiv:2010.07168). So a metal's formation energy can be about 0.1 eV too high for each Sn atom, as our fit to measured intermetallics also finds, with a wide scatter. That changes its energy above the hull only where elemental Sn is a competing phase.", "r²SCAN can give a metal moments that are too large, or that the real one lacks, and can choose the wrong order."], "caution": "The crystal's structure or ground state is in some doubt; see the notes after the results.", "values": {"is_altermagnet": false, "largest_spin_moment_within_a_sphere_μB": 2.32, "best_other_order_less_best_altermagnet_meV_per_magnetic_atom": -124}, "structure": {"cell": {"a": 6.72, "c": 9.66}, "sites": [["Mg", "2a", 0, 0, 0], ["Fe", "8i", 0.1601, 0.1601, 0.4343], ["Sn", "4c", 0, 0.5, 0], ["Sn", "8i", 0.1689, 0.1689, 0.7244]], "relaxed_in": "r²SCAN", "starting_structure": "a calculated one from the Open Quantum Materials Database"}, "ground_state": {"method": "r²SCAN", "program": "dft", "energy_above_hull_meV_per_atom": 172, "magnetic_order": "antiferromagnetic"}, "notes_on_the_results": {"notes": ["It isn't an altermagnet, since a translation takes one spin's atoms to the other's, which makes the two spins' bands the same at every k-point. Of the orders that were searched, the best altermagnet lies 124 meV per Fe higher. That compares the best order of each sort on the structure and k-points of the search's rougher runs, and so leaves out what each gains by relaxing.", "The remaining notes are on the crystal's structure and ground state.", "In its magnetic order, a distortion strains the crystal by up to 0.3% and shifts atoms by up to 0.02 Å, which is averaged out in the structure that is given."]}}